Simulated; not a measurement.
{"formula": "Ti6C5F", "space_group": "C2/m", "property": "optical response and colour of a metal", "method": {"name": "r²SCAN", "program": "dft", "known_error": "In our tests on 21 metals, its reflectance near 633 nm missed the measured one by 4 percentage points in the median, but by 19 to 28 in copper, TiN and AuAl₂, and in an earlier test by 38 in VN."}, "notes": ["The spectrum is that of independent particles, without local fields or spin–orbit coupling. The free electrons' damping isn't calculated, but taken as 0.1 eV. The transitions between bands are smeared by 0.1 eV, and their lifetimes, which would smooth peaks and dips, are left out.", "A reflectance is a flat surface's at normal incidence, and the colour is that of its mirror reflection in daylight. They and ε are means over polarisations. The film is free-standing and has that mean ε, and the sunlight is AM1.5G. The sphere is far smaller than the wavelength, and a value for a range is a mean over photon energy. The dip is the lowest clear local minimum from 390 to 750 nm, and its place is only rough.", "The lowest plasmon is taken as the first energy at which ε₁ rises through zero with an ε₂ under 2, or under 5 if that zero is sharp. The strongest peak of energy loss can lie far higher. Over 8 eV ε₁ often grazes zero, so the plasmon can be many eV wide, and another zero could have counted. Its energy hasn't been tested against measurement."], "structure": {"cell": {"a": 5.364, "b": 9.257, "c": 5.344, "beta": 109.83}, "sites": [["Ti", "4i", 0.231, 0, 0.7689], ["Ti", "8j", 0.2337, 0.1798, 0.242], ["C", "2a", 0, 0, 0], ["C", "4g", 0, 0.3356, 0], ["C", "4h", 0, 0.1672, 0.5], ["F", "2d", 0, 0.5, 0.5]], "relaxed_in": "r²SCAN", "starting_structure": "a guess, made by putting other elements into another crystal's structure, and relaxing or resizing it with learned potentials"}, "values": {"unscreened_plasma_energy_of_free_electrons_eV": 4.0, "least_unscreened_plasma_energy_over_polarisations_eV": 3.69, "polarisation_of_plasmon_and_onset": "in the direction in which the crystal conducts best", "lowest_plasmon_eV": 11.35, "interband_onset_eV": null, "reflectance_percent": {"450 nm": 42, "550 nm": 37, "633 nm": 38, "650 nm": 38}, "permittivity_at_633_nm": {"ε1": 6.5, "ε2": 11}, "dip_in_reflectance": {"wavelength_nm": 540, "reflectance_percent": 37}, "interband_ε2": {"0.5 eV": 32, "0.75 eV": 21, "1 eV": 15, "1.25 eV": 11, "1.5 eV": 11, "2 eV": 11, "3 eV": 14, "5 eV": 10}, "colour_CIELAB": {"L*": 67, "a*": 3, "b*": -5, "C*": 6}, "sunlight_absorbed_by_an_opaque_piece_percent": 54, "daylight_through_a_10_nm_film_percent": 38, "width_of_hyperbolic_range_eV": 0.0, "absorption_of_a_small_sphere_in_water_um2_per_um3": {"400 to 700 nm": 12, "700 to 1350 nm": 9.1}, "mean_interband_ε2_from_800_to_2500_nm": 17}, "ground_state": {"method": "r²SCAN", "program": "dft", "energy_above_hull_meV_per_atom": 11, "magnetic_order": "none"}, "notes_on_the_results": {"notes": ["The free electrons' plasma energy is 4.00 eV (4.4 at 37° from c, 3.9 along b and 3.7 at 18° from a). The plasmon is given for light polarised in the direction in which the crystal conducts best. That polarisation's ε₁ first rises through zero at 1.34 eV, but with an ε₂ of 7.4 that is too damped to count as a plasmon. The lowest zero that is sharp, or has little loss, is the plasmon at 11.35 eV.", "Up to 8 eV, the mean ε₂ of the transitions between bands has a local peak of 14 at 2.9 eV. For light polarised in the direction in which the crystal conducts best, the ε₂ of the transitions between bands is already over 1 at 0.3 eV, the lowest energy that is looked at, so no onset is given. A clear window, in which it stays under 1 just above the plasmon, is looked for only where the plasmon lies under 5 eV.", "At 633 nm, depending on the polarisation, the reflectance runs from 34 to 41%, a contrast of 6 points by the unrounded values.", "Between 0.5 and 5 eV, a small sphere of it in water absorbs with its most prominent peak at 1.28 eV, where its cross-section for each volume is 13 μm² per μm³ and ε is −2.5 + 6.6i for the polarisation that absorbs most. By 5 eV that cross-section has risen further, to 46. The sphere's plasmon needs ε₁ near −3.5 and a small ε₂.", "From 5.31 eV to 5.94 eV, ε₁ is negative for one polarisation and positive for another, and that is the widest of several such stretches. But to count as hyperbolic it has to be larger in size than ε₂ in both, and no such range is 0.05 eV wide. Within that stretch it comes nearest at 5.70 eV, where ε is −0.50 + 8.9i along b and 0.50 + 9.7i along c."]}, "run_times": {"this_property": ["r²SCAN single point with independent-particle optics (12 atoms, 8×8×8 k-mesh, 124 bands, k·p interpolation between the k-points): 43 s on 16 vCPUs (AMD EPYC)."]}}